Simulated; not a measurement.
{"formula": "YAsS4", "space_group": "P-1", "property": "effective masses", "method": {"name": "r²SCAN+rVV10 without spin–orbit coupling or phonons, as the bare bands' conductivity masses, averaged over each edge's carriers at 300 K", "program": "The DFT code and BoltzTraP2 26.3.1", "known_error": "In our tests against HSE06 with spin–orbit coupling, r²SCAN's mean masses were 8% off for the electrons of 12 semiconductors and 13% off for the holes of nine, which were mostly too light."}, "notes": ["A carrier's mass is the harmonic mean over directions.", "The distance to the next band is the least at one k-point, among the states within 0.1 eV of the edge.", "Coordinates of k are in the reciprocal axes of the conventional cell.", "The remaining notes are on the crystal's structure and ground state.", "The gap in r²SCAN+rVV10 is typically 20 to 30% too narrow, by our tests."], "structure": {"cell": {"a": 6.577, "b": 6.656, "c": 6.823, "alpha": 85.2, "beta": 87.94, "gamma": 81.31}, "sites": [["Y", "2i", 0.2066, 0.2015, 0.0695], ["As", "2i", 0.3087, 0.7633, 0.7933], ["S", "2i", 0.079, 0.0348, 0.7386], ["S", "2i", 0.115, 0.5279, 0.7682], ["S", "2i", 0.3991, 0.7744, 0.0984], ["S", "2i", 0.4215, 0.2607, 0.3897]], "relaxed_in": "r²SCAN+rVV10", "starting_structure": "a calculated one from the Alexandria database"}, "values": {"electron_mass_mₑ": 0.87, "electron_masses_by_direction_mₑ": {"at 12° from [110]": 0.55, "at 17° from [1−10]": 0.71, "at 18° from c": 4.8}, "electron_mass_within_layers_mₑ": 0.64, "electron_density_of_states_mass_mₑ": 1.6, "effective_density_of_conduction_states_at_300_K_per_cm3": 5.3e+19, "conduction_bottom_at": "near k = (0.07, 0.03, 0.24)", "distance_to_the_next_conduction_band_eV": 0.61, "hole_mass_mₑ": 2.0, "hole_masses_by_direction_mₑ": {"at 9° from the normal to the ac plane": 0.95, "at 8° from c": 3.2, "at 6° from a": 6.7}, "hole_mass_within_layers_mₑ": 1.7, "hole_density_of_states_mass_mₑ": 3.6, "effective_density_of_valence_states_at_300_K_per_cm3": 1.7e+20, "valence_top_at": "near k = (−0.35, 0.03, 0.12)", "distance_to_the_next_valence_band_eV": 0.11}, "ground_state": {"method": "r²SCAN+rVV10", "program": "dft", "energy_above_hull_meV_per_atom": 67, "magnetic_order": "none"}, "run_times": {"this_property": ["r²SCAN+rVV10 single point with band energies, 5 runs (12 atoms, 36 k-points): from 8 s (bands at 101 k-points) to 19 s (bands at 320 k-points) on 16 vCPUs (AMD EPYC), summing to 70 s.", "r²SCAN+rVV10 single point with band energies (12 atoms, 36 k-points, bands at 2 k-points): 6 s on 4 vCPUs (AMD EPYC).", "BoltzTraP2, band interpolation and Boltzmann transport (12 atoms, 5 bands, 602 irreducible k-points): 8 s on 4 vCPUs (AMD EPYC).", "Together these used 20 vCPU-minutes."]}}